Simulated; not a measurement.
{"step": "H in the O vacancy → the vacancy + H on a nearby anion, in a cell of charge +1", "site": "a vacancy of O", "place": "2.7 Å into the amorphous ZrO₂ from interface 1, amorphous ZrO₂ under amorphous SiO₂", "stack": "amorphous ZrO₂ on amorphous SiO₂", "series": ["the step H in the O vacancy → the vacancy + H on a nearby anion, in a cell of charge +1, at the O vacancy of amorphous ZrO₂ in a stack of amorphous ZrO₂ on amorphous SiO₂, by its depth at interface 1, amorphous ZrO₂ under amorphous SiO₂", "H in the O vacancy → the vacancy + H on a nearby anion, in a cell of charge +1, at the vacancy that O80 leaves in a stack of amorphous HfO₂ on amorphous SiO₂, and in stacks of the same bonding, by the share of Zr among Hf and Zr"], "model": "The clean cell has 225 atoms and is 11.0 × 11.0 Å in the plane. It repeats 12 Å of amorphous ZrO₂ and 12 Å of amorphous SiO₂, with no vacuum. The periodic stack has 12 Å of amorphous ZrO₂ and 12 Å of amorphous SiO₂, with two abrupt interfaces and no hydrogen. Both glasses were melted and quenched together, with walls to keep their cations from mixing, on the learned potential NEP89, and then annealed on the learned potential PET-MAD, while a restraint kept the layers from polarising along the normal. This one was chosen from 12 that r²SCAN relaxed, by their energies, gaps, built-in fields and odd coordinations. It was made with Hf, of which Zr then replaced all. r²SCAN aged it by keeping whichever of 483 local disturbances lowered it, and relaxed its atoms and its period at a fixed area. It is one model of many possible local structures.", "method": "Plane-wave PAW DFT in our DFT code, with waves that fade out about a cutoff of 510 eV and end at 561, the one k-point (¼, ¼, ¼) and 0.01 eV of Gaussian smearing. A model of springs sketched routes for this step, with its possible partners and the sides from which they meet. A learned potential followed those, and proposed 4 routes. The meta-GGA r²SCAN took a single point at each one's top, and relaxed the ends of the lowest 3, with all atoms free in a fixed lattice. It ran a climbing-image nudged elastic band of five inner images on 2 of them, and the one with about the lowest top is given, with a preference for the named bonds and for low ends. The screened hybrid HSE06 then relaxed that route's ends and band again. The values in the double range-separated hybrid HISS are single points on HSE06's structures. A charge's periodic images are removed by this study's own solution of Komsa and Pasquarello's model for layered dielectrics. A band edge is the bulk's in the same functional, lined up by the potential in its layer. Every functional's start, top and end were solved with a search for lower electronic states. This is one step at one site of one model, and another mechanism can be lower. The energies have no vibrations, tunnelling or temperature.", "known_errors": "Against 10 measured activation energies of H₂'s reaction with dangling bonds and of the H's loss, with zero-point terms, HSE06 was 0.35 eV off on average (16% of their size). That missed our marks, but beat predicting no change between like cases. The others' mean misses were: HISS 0.36 eV (17%), r²SCAN 0.39 eV (18%). At the Si and Ge of a channel, its barriers counted from H₂ in the gas were on average 0.33 eV too low (21%), and its energies to free an H atom 0.48 eV too high (18%). Some of the measured barriers count from H₂ dissolved in the oxide, which could move that first error by 0.1 eV (6%) either way. Those are all in Si, SiGe, SiC or SiO₂, and no other material's, passivant's or step's energy was checked. In 162 cases drawn at random, a wider search from another seed found a top over 0.1 eV lower in r²SCAN for 11, by up to 1.05 eV (65% of its barrier). In 124 cases, VASP's r²SCAN barrier on the same structures differed by 0.01 eV on average (0.9%).", "notes": ["In r²SCAN another route's end, with the products placed otherwise, lies 0.70 eV under this one's, so the barrier from there is that much higher.", "The two paths differ in whether Zr35–O120 changes, so some of the functionals' spread may come from that."], "conventions": "The reaction energy is the end's less the start's. Each is this route's own local minimum, with the reactants or the products side by side, and their lowest form can lie well under it. Atoms keep their numbers in the clean stack, but for added ones and the site's own H, which follow those, and z runs across the layers. Each near atom is given in one periodic image, so a bond may cross the cell's edge. An IAO charge is an atom's charge in our DFT code's intrinsic atomic orbitals. This thin cell's gap is wider than the bulk's, so it can hold a carrier on atoms that it would leave in a thick layer.", "bonds_in_HSE06": {"broken": ["Zr3–H226", "Zr6–H226", "Zr24–H226", "Zr33–O195"], "formed": ["Zr14–O171", "Zr33–H226", "Zr35–O120", "O195–H226"]}, "barrier_eV": {"HSE06": 2.8, "HISS": 3.04, "r²SCAN": 2.82}, "reverse_barrier_eV": {"HSE06": 0.34, "HISS": 0.37, "r²SCAN": 0.37}, "reaction_energy_eV": {"HSE06": 2.46, "HISS": 2.67, "r²SCAN": 2.45}, "agreement_of_the_functionals": {"spread_of_the_barrier": "0.24 eV, or 9% of HSE06's barrier", "all_give_the_reaction_energy_one_sign": true}, "paths": {"HSE06": {"distance_along_it_angstrom": [0.0, 0.8, 1.68, 2.6, 3.29, 3.77, 4.35], "uncorrected_energy_eV": [0.0, 0.1, 1.61, 2.8, 2.55, 2.48, 2.44], "lengths_angstrom": {"Zr3–H226": [2.13, 2.2, 2.91, 3.68, 4.31, 4.53, 4.56], "Zr6–H226": [2.29, 2.35, 2.51, 2.74, 2.93, 3.06, 3.07], "Zr14–O171": [3.04, 3.03, 3.03, 3.02, 3.02, 2.94, 2.72], "Zr24–H226": [2.07, 2.05, 2.02, 2.27, 2.43, 2.49, 2.51], "Zr33–O195": [2.34, 2.37, 2.4, 2.71, 2.71, 2.7, 2.71], "Zr33–H226": [3.47, 3.33, 2.73, 2.36, 2.3, 2.34, 2.37], "Zr35–O120": [2.89, 2.76, 2.77, 2.8, 2.79, 2.67, 2.39], "O195–H226": [2.54, 2.4, 1.68, 0.98, 0.99, 1.0, 0.99]}}, "r²SCAN": {"distance_along_it_angstrom": [0.0, 0.81, 1.4, 2.18, 2.9, 3.58, 4.15], "uncorrected_energy_eV": [0.0, 0.02, 0.32, 2.12, 2.82, 2.54, 2.43], "lengths_angstrom": {"Zr3–H226": [2.14, 2.14, 2.41, 3.09, 3.68, 4.29, 4.57], "Zr6–H226": [2.28, 2.34, 2.38, 2.57, 2.75, 2.93, 3.08], "Zr14–O171": [2.92, 2.82, 2.74, 2.73, 2.72, 2.72, 2.58], "Zr24–H226": [2.06, 2.05, 2.02, 2.04, 2.27, 2.44, 2.52], "Zr33–O195": [2.34, 2.35, 2.41, 2.47, 2.71, 2.75, 2.73], "Zr33–H226": [3.47, 3.45, 3.15, 2.67, 2.38, 2.32, 2.38], "O195–H226": [2.54, 2.5, 2.23, 1.5, 0.99, 0.99, 1.0]}}}, "hydrogen's_vibrations_in_r²SCAN": {"moving_atoms_with_all_others_held": ["H226"], "harmonic_modes_per_cm": {"start": [883, 933, 1485], "top": ["401i", 1149, 2985], "end": [865, 1236, 2927]}, "zero_point_energy_to_add_eV": {"barrier": {"H": 0.052, "D": 0.037}, "reverse_barrier": {"H": -0.055, "D": -0.039}, "reaction_energy": {"H": 0.107, "D": 0.076}}}, "rates": {"about": "Estimates as (kT/h) exp(−barrier/kT), with any zero-point term above, and with no entropy or tunnelling. They are for atoms that already lie as at that end, so the supply of a reactant isn't in them. A barrier under 0.15 eV has none, nor has a path with no top between its ends, or an end that is held or that lies over a dip. The isotope ratio is from the harmonic partition functions of the modes above. An error of 0.1 eV is a factor of 18 at 125 °C, and of 6 at 400 °C.", "forward at 125 °C": {"log10_per_second": {"HSE06": -23.2, "HISS": -26.2, "r²SCAN": -23.4}, "spread_in_decades": 3.0, "rate_over_that_with_D_for_every_moving_H": 0.7}, "forward at 400 °C": {"log10_per_second": {"HSE06": -8.2, "HISS": -10.0, "r²SCAN": -8.4}, "spread_in_decades": 1.8, "rate_over_that_with_D_for_every_moving_H": 1.0}, "reverse at 125 °C": {"log10_per_second": {"HSE06": 9.3, "HISS": 8.9, "r²SCAN": 8.9}, "spread_in_decades": 0.4, "rate_over_that_with_D_for_every_moving_H": 1.7}, "reverse at 400 °C": {"log10_per_second": {"HSE06": 11.0, "HISS": 10.8, "r²SCAN": 10.8}, "spread_in_decades": 0.2, "rate_over_that_with_D_for_every_moving_H": 1.5}}, "electrons_in_HSE06": {"gap of amorphous ZrO₂, eV": 5.06, "start": {"iao_charges": {"H226": -0.36, "Zr3": 1.53, "Zr24": 1.63, "Zr6": 1.6, "O195": -0.84}, "localised orbitals over the valence edge of amorphous ZrO₂": [{"eV": -0.33, "spin": "both", "filling": 1.0, "largest_shares": {"H226": 0.17, "O107": 0.16, "O106": 0.1, "O119": 0.08}}, {"eV": 5.18, "spin": "both", "filling": 0.0, "largest_shares": {"Zr3": 0.12, "Zr6": 0.05, "Zr20": 0.04, "Zr11": 0.04}}]}, "top": {"iao_charges": {"H226": 0.3, "Zr3": 1.38, "Zr24": 1.42, "Zr6": 1.45, "O195": -0.79}, "localised orbitals over the valence edge of amorphous ZrO₂": [{"eV": 3.03, "spin": "both", "filling": 1.0, "largest_shares": {"H226": 0.17, "Zr24": 0.16, "Zr3": 0.15, "Zr6": 0.1}}]}, "end": {"iao_charges": {"H226": 0.35, "Zr3": 1.37, "Zr24": 1.44, "Zr6": 1.53, "O195": -0.79}, "localised orbitals over the valence edge of amorphous ZrO₂": [{"eV": 2.97, "spin": "both", "filling": 1.0, "largest_shares": {"Zr20": 0.19, "Zr3": 0.18, "Zr24": 0.18, "Zr6": 0.05}}, {"eV": 5.14, "spin": "both", "filling": 0.0, "largest_shares": {"Zr3": 0.15, "Zr6": 0.07, "Zr20": 0.04, "Zr25": 0.03}}]}}, "ends_in_HSE06": {"start": [{"atom": "H226", "bonds_angstrom": {"Zr24": 2.068, "Zr3": 2.131, "Zr6": 2.289}, "bond_angles_degrees": [105.5, 110.6, 135.7]}, {"atom": "Zr3", "bonds_angstrom": {"O78": 1.936, "O79": 2.032, "O120": 2.117, "O109": 2.131, "H226": 2.131, "O114": 2.268}}, {"atom": "Zr24", "bonds_angstrom": {"O72": 1.928, "O222": 2.012, "H226": 2.068, "O162": 2.085, "O191": 2.128, "O195": 2.254}}, {"atom": "Zr6", "bonds_angstrom": {"O107": 2.034, "O98": 2.112, "O171": 2.144, "O119": 2.198, "O79": 2.276, "O77": 2.281, "H226": 2.289, "O191": 2.389}}, {"atom": "O195", "bonds_angstrom": {"Zr20": 2.164, "Zr10": 2.206, "Zr24": 2.254, "Zr33": 2.345}, "bond_angles_degrees": [91.6, 98.1, 101.1, 105.6, 127.9, 128.5]}], "end": [{"atom": "H226", "bonds_angstrom": {"O195": 0.994, "Zr33": 2.366}, "bond_angles_degrees": [99.4]}, {"atom": "Zr3", "bonds_angstrom": {"O78": 1.981, "O79": 2.001, "O109": 2.102, "O120": 2.231, "O114": 2.27}}, {"atom": "Zr24", "bonds_angstrom": {"O72": 1.955, "O222": 1.989, "O162": 2.029, "O191": 2.139, "O195": 2.367}}, {"atom": "Zr6", "bonds_angstrom": {"O107": 2.047, "O98": 2.127, "O119": 2.177, "O79": 2.184, "O171": 2.202, "O77": 2.255, "O191": 2.328}}, {"atom": "O195", "bonds_angstrom": {"H226": 0.994, "Zr10": 2.243, "Zr20": 2.286, "Zr24": 2.367}, "bond_angles_degrees": [86.5, 87.2, 100.3, 110.5, 138.0, 140.6]}]}, "near_atoms_in_HSE06_angstrom": {"start": {"H226": [-1.79, -0.02, -0.22], "O195": [0.6, 0.68, 0.26], "O77": [0.65, -2.05, -0.22], "Zr24": [-1.06, 0.19, 1.7], "Zr33": [1.36, -0.56, -1.57], "O106": [0.54, 1.35, -2.23], "O107": [-0.59, -0.9, -2.24], "Zr20": [-0.25, 2.49, -0.57], "Zr6": [-1.51, -2.18, -0.95], "O191": [-1.55, -1.86, 1.41], "O222": [-1.34, 2.12, 1.23], "O215": [3.02, -0.47, -0.16], "Zr10": [2.65, 1.35, 0.74], "O72": [0.19, 0.11, 3.17], "O91": [1.56, 3.07, 0.33], "O161": [1.99, -1.64, 2.36], "O109": [-1.95, 2.15, -1.89], "Si126": [1.75, -0.34, 3.27], "Zr3": [-3.44, 0.74, -1.32], "Zr23": [1.59, -3.15, 1.17], "O179": [2.62, 0.86, 2.61], "O79": [-3.6, -1.27, -1.11], "O162": [-2.95, 0.39, 2.55], "O120": [-2.94, 0.15, -3.29], "O114": [-3.92, 2.05, 0.48], "O171": [-2.5, -2.89, -2.72], "Zr35": [-4.36, -2.31, -2.73], "Zr14": [-3.76, -5.11, -1.07]}, "top, those over 0.1 Å from the start": {"H226": [0.0, 0.0, 0.0], "O195": [0.57, 0.68, 0.44], "Zr24": [-1.29, 0.23, 1.86], "Zr33": [1.45, -0.67, -1.73], "O106": [0.55, 1.29, -2.13], "O107": [-0.52, -0.96, -2.32], "Zr20": [-0.38, 2.5, -0.48], "O222": [-1.38, 2.2, 1.42], "O79": [-3.51, -1.23, -1.05], "O162": [-3.15, 0.36, 2.64], "Zr35": [-4.29, -2.24, -2.71]}, "end, those over 0.1 Å from the start": {"H226": [0.67, -0.45, 0.46], "O195": [0.64, 0.54, 0.54], "Zr24": [-1.27, 0.25, 1.9], "Zr33": [1.42, -0.65, -1.77], "O106": [0.47, 1.23, -2.14], "O107": [-0.59, -1.01, -2.31], "Zr20": [-0.47, 2.29, -0.45], "Zr6": [-1.44, -2.21, -0.89], "O222": [-1.35, 2.2, 1.54], "O215": [3.0, -0.44, -0.28], "Zr10": [2.72, 1.39, 0.62], "O91": [1.44, 2.94, 0.21], "Zr3": [-3.41, 0.76, -1.17], "O179": [2.71, 0.82, 2.5], "O79": [-3.4, -1.24, -0.99], "O162": [-3.16, 0.32, 2.63], "O120": [-3.05, -0.01, -3.24], "O114": [-3.92, 2.12, 0.56], "O171": [-2.53, -3.03, -2.62], "Zr35": [-4.2, -2.06, -2.77], "Zr14": [-3.78, -4.96, -1.18]}}, "other_routes_in_r²SCAN": ["Its top lies 0.05 eV over the given one's."], "run_times": ["r²SCAN relaxation in our DFT code (225 atoms): 62 s on 16 vCPUs (AMD EPYC).", "r²SCAN single point with a search for lower states in our DFT code, 4 runs (225 atoms): 164 to 699 s each on 16 vCPUs (AMD EPYC, Intel Xeon).", "sketches of the reaction's routes from a model of springs: 6 s on 2 vCPUs (AMD EPYC).", "searches for saddles and their ends with a learned potential, and not DFT (225 atoms): 34 s on one shared H100.", "r²SCAN single point in our DFT code, 4 runs (225 atoms): 55 to 79 s each on 16 vCPUs (AMD EPYC 9755, Intel Xeon).", "r²SCAN relaxation of a reaction's end in our DFT code, 6 runs (225 atoms): 88 to 434 s each on 16 vCPUs (AMD EPYC, Intel Xeon).", "r²SCAN elastic band in our DFT code, 2 runs (225 atoms): 1,515 to 2,459 s each on 16 vCPUs (Intel Xeon).", "HSE06 relaxation in our DFT code (225 atoms): 460 s on 16 vCPUs (AMD EPYC).", "HSE06 single point with a search for lower states in our DFT code (225 atoms): 636 s on 32 vCPUs (AMD EPYC).", "HSE06 relaxation of a reaction's end in our DFT code, 2 runs (225 atoms): 20 to 21 s each on one H100.", "HSE06 elastic band in our DFT code (225 atoms): 108 s on one H100.", "HSE06 single point with a search for lower states in our DFT code, 3 runs (225 atoms): 39 to 49 s each on one H100.", "HISS single point with a search for lower states in our DFT code, 3 runs (225 atoms): 58 to 68 s each on one H100.", "HISS single point with a search for lower states in our DFT code (225 atoms): 663 s on 32 vCPUs (AMD EPYC).", "r²SCAN displacements of hydrogen in our DFT code, 3 runs (225 atoms): 246 to 713 s each on 16 vCPUs (AMD EPYC, Intel Xeon)."]}